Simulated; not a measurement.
{"formula": "PbCu2SiS4", "space_group": "P3_221", "property": "effective masses", "method": {"name": "r²SCAN without spin–orbit coupling or phonons, as the bare bands' conductivity masses, averaged over each edge's carriers at 300 K", "program": "The DFT code and BoltzTraP2 26.3.1", "known_error": "Without spin–orbit coupling, masses in compounds of Tl, Pb, Bi, Po or At can be far off, and in our tests on two lead chalcogenides were about four times the measured ones or more."}, "notes": ["A carrier's mass is the harmonic mean over directions.", "The distance to the next band is the least at one k-point, among the states within 0.1 eV of the edge.", "Spin–orbit coupling on its heavy atoms can change the masses markedly.", "Coordinates of k are in the reciprocal axes of the conventional cell.", "The remaining notes are on the crystal's structure and ground state.", "r²SCAN puts Cu's and Ag's filled d levels too high, so such a compound's gap is typically 0.6 to 1.1 eV too narrow, and can close.", "With spin–orbit coupling a gap in r²SCAN is usually too narrow, so it needn't be nearer the real one than the gap without."], "values": {"electron_mass_mₑ": 0.97, "electron_masses_by_direction_mₑ": {"in the ab plane": 1.5, "along c": 0.58}, "electron_density_of_states_mass_mₑ": 3.2, "effective_density_of_conduction_states_at_300_K_per_cm3": 1.5e+20, "conduction_bottom_at": "near k = (0.4, 0, 0.48)", "distance_to_the_next_conduction_band_eV": 0.0, "hole_mass_mₑ": 1.3, "hole_masses_by_direction_mₑ": {"in the ab plane": 0.96, "along c": 3.1}, "hole_density_of_states_mass_mₑ": 1.3, "effective_density_of_valence_states_at_300_K_per_cm3": 3.6e+19, "valence_top_at": "A", "distance_to_the_next_valence_band_eV": 0.0}, "structure": {"cell": {"a": 6.056, "c": 15.127}, "sites": [["Pb", "3a", 0.4683, 0, "2/3"], ["Cu", "6c", 0.0873, 0.4298, 0.5776], ["Si", "3b", 0.2787, 0, "1/6"], ["S", "6c", 0.028, 0.5082, 0.9445], ["S", "6c", 0.0959, 0.7698, 0.5019]], "relaxed_in": "r²SCAN", "starting_structure": "a calculated one from the Materials Project"}, "ground_state": {"method": "r²SCAN", "program": "dft", "energy_above_hull_meV_per_atom": 17, "magnetic_order": "none"}, "run_times": {"this_property": ["r²SCAN single point with band energies, 6 runs (24 atoms, 36 k-points): from 15 s (bands at 19 k-points) to 2.0 min (bands at 320 k-points) on 16 vCPUs (AMD EPYC), summing to 7.0 min.", "r²SCAN single point with band energies (24 atoms, 36 k-points, bands at 2 k-points): 23 s on 4 vCPUs (AMD EPYC).", "BoltzTraP2, band interpolation and Boltzmann transport (24 atoms, 8 bands, 454 irreducible k-points): 11 s on 4 vCPUs (AMD EPYC).", "Together these used 1.9 vCPU-hours."]}}